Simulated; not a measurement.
{"formula": "CaAl2(NH2)8", "space_group": "Pc", "property": "electric field gradients and quadrupole couplings", "method": {"name": "r²SCAN+rVV10", "program": "dft", "known_error": "In our tests on 74 crystals, 83 quadrupole couplings of various elements lay typically 10% from the measured ones, and within 25% four times in five, though small ones can be far off."}, "notes": ["The gradients are for atoms at rest. Vzz is the tensor's principal value of largest size. A coupling is the size of eQVzz/h, for the isotope's tabulated quadrupole moment Q (Stone, IAEA, INDC(NDS)-0833, 2021). A site's number counts its element's sites in the structure's order.", "Our tests had no ²H, and no ¹⁴N in a molecule. Where water or a CH₃, NH₃ or NH₄ group turns, a measured coupling is an average, and can be far smaller.", "The remaining notes are on the crystal's structure and ground state.", "The gap in r²SCAN+rVV10 is typically 20 to 30% too narrow, by our tests."], "caution": "Some of these results are doubtful; see the notes after them.", "structure": {"cell": {"a": 6.295, "b": 6.187, "c": 12.162, "beta": 90.59}, "sites": [["Ca", "2a", -0.0023, 0.1694, 0.0012], ["Al", "2a", 0.045, 0.0595, 0.258], ["Al", "2a", 0.5473, 0.424, 0.0393], ["N", "2a", 0.0274, 0.3304, 0.1951], ["N", "2a", 0.0716, 0.1328, 0.6401], ["N", "2a", 0.2591, 0.0326, 0.3637], ["N", "2a", 0.2859, 0.4434, 0.9652], ["N", "2a", 0.5627, 0.4174, 0.6679], ["N", "2a", 0.6103, 0.1385, 0.0772], ["N", "2a", 0.7757, 0.49, 0.4534], ["N", "2a", 0.8015, 0.0206, 0.8332], ["H", "2a", 0.1518, 0.4341, 0.1996], ["H", "2a", 0.1972, 0.4276, 0.4886], ["H", "2a", 0.2125, 0.2117, 0.6333], ["H", "2a", 0.2824, 0.4486, 0.8816], ["H", "2a", 0.3294, 0.1711, 0.3903], ["H", "2a", 0.378, 0.0743, 0.8508], ["H", "2a", 0.493, 0.47, 0.7377], ["H", "2a", 0.5174, 0.0235, 0.0415], ["H", "2a", 0.5548, 0.254, 0.6664], ["H", "2a", 0.614, 0.1063, 0.1592], ["H", "2a", 0.697, 0.0924, 0.3592], ["H", "2a", 0.7166, 0.1454, 0.8012], ["H", "2a", 0.765, 0.4839, 0.3702], ["H", "2a", 0.8503, 0.3518, 0.4767], ["H", "2a", 0.8929, 0.4206, 0.2016], ["H", "2a", 0.9585, 0.2503, 0.6408]], "relaxed_in": "r²SCAN+rVV10", "starting_structure": "a calculated one from the Open Quantum Materials Database"}, "values": {"sites": {"Ca": {"Vzz_1e21_V_per_m2": -0.6, "asymmetry": 0.8, "isotope": "43Ca", "quadrupole_coupling_size_MHz": 0.588, "highest_NQR_line_MHz": 0.117}, "Al1": {"Vzz_1e21_V_per_m2": 0.66, "asymmetry": 0.93, "Vzz_axis": "at 86° to its shortest bond (to N)", "isotope": "27Al", "quadrupole_coupling_size_MHz": 2.35, "highest_NQR_line_MHz": 0.629}, "Al2": {"Vzz_1e21_V_per_m2": 0.58, "asymmetry": 0.92, "Vzz_axis": "at 15° to its shortest bond (to N)", "isotope": "27Al", "quadrupole_coupling_size_MHz": 2.05, "highest_NQR_line_MHz": 0.549}, "N1": {"Vzz_1e21_V_per_m2": -6.72, "asymmetry": 0.76, "isotope": "14N", "quadrupole_coupling_size_MHz": 3.32, "highest_NQR_line_MHz": 3.12}, "N2": {"Vzz_1e21_V_per_m2": -6.41, "asymmetry": 0.82, "isotope": "14N", "quadrupole_coupling_size_MHz": 3.17, "highest_NQR_line_MHz": 3.03}, "N3": {"Vzz_1e21_V_per_m2": -6.93, "asymmetry": 0.76, "isotope": "14N", "quadrupole_coupling_size_MHz": 3.43, "highest_NQR_line_MHz": 3.22}, "N4": {"Vzz_1e21_V_per_m2": -7.3, "asymmetry": 0.72, "isotope": "14N", "quadrupole_coupling_size_MHz": 3.61, "highest_NQR_line_MHz": 3.36}, "N5": {"Vzz_1e21_V_per_m2": -7.28, "asymmetry": 0.76, "isotope": "14N", "quadrupole_coupling_size_MHz": 3.6, "highest_NQR_line_MHz": 3.38}, "N6": {"Vzz_1e21_V_per_m2": -6.89, "asymmetry": 0.74, "isotope": "14N", "quadrupole_coupling_size_MHz": 3.4, "highest_NQR_line_MHz": 3.18}, "N7": {"Vzz_1e21_V_per_m2": -7.11, "asymmetry": 0.74, "isotope": "14N", "quadrupole_coupling_size_MHz": 3.51, "highest_NQR_line_MHz": 3.29}, "N8": {"Vzz_1e21_V_per_m2": -7.16, "asymmetry": 0.75, "isotope": "14N", "quadrupole_coupling_size_MHz": 3.54, "highest_NQR_line_MHz": 3.32}, "H1": {"Vzz_1e21_V_per_m2": 3.87, "asymmetry": 0.11, "isotope": "2H", "quadrupole_coupling_size_MHz": 0.268, "highest_NQR_line_MHz": 0.208}, "H2": {"Vzz_1e21_V_per_m2": 3.75, "asymmetry": 0.11, "isotope": "2H", "quadrupole_coupling_size_MHz": 0.259, "highest_NQR_line_MHz": 0.202}, "H3": {"Vzz_1e21_V_per_m2": 3.73, "asymmetry": 0.11, "isotope": "2H", "quadrupole_coupling_size_MHz": 0.258, "highest_NQR_line_MHz": 0.201}, "H4": {"Vzz_1e21_V_per_m2": 3.85, "asymmetry": 0.1, "isotope": "2H", "quadrupole_coupling_size_MHz": 0.266, "highest_NQR_line_MHz": 0.206}, "H5": {"Vzz_1e21_V_per_m2": 3.76, "asymmetry": 0.13, "isotope": "2H", "quadrupole_coupling_size_MHz": 0.26, "highest_NQR_line_MHz": 0.203}, "H6": {"Vzz_1e21_V_per_m2": 3.94, "asymmetry": 0.12, "isotope": "2H", "quadrupole_coupling_size_MHz": 0.272, "highest_NQR_line_MHz": 0.212}, "H7": {"Vzz_1e21_V_per_m2": 3.95, "asymmetry": 0.12, "isotope": "2H", "quadrupole_coupling_size_MHz": 0.273, "highest_NQR_line_MHz": 0.213}, "H8": {"Vzz_1e21_V_per_m2": 3.83, "asymmetry": 0.12, "isotope": "2H", "quadrupole_coupling_size_MHz": 0.265, "highest_NQR_line_MHz": 0.206}, "H9": {"Vzz_1e21_V_per_m2": 3.89, "asymmetry": 0.12, "isotope": "2H", "quadrupole_coupling_size_MHz": 0.269, "highest_NQR_line_MHz": 0.21}, "H10": {"Vzz_1e21_V_per_m2": 3.73, "asymmetry": 0.13, "isotope": "2H", "quadrupole_coupling_size_MHz": 0.258, "highest_NQR_line_MHz": 0.202}, "H11": {"Vzz_1e21_V_per_m2": 3.84, "asymmetry": 0.12, "isotope": "2H", "quadrupole_coupling_size_MHz": 0.265, "highest_NQR_line_MHz": 0.207}, "H12": {"Vzz_1e21_V_per_m2": 3.82, "asymmetry": 0.12, "isotope": "2H", "quadrupole_coupling_size_MHz": 0.264, "highest_NQR_line_MHz": 0.206}, "H13": {"Vzz_1e21_V_per_m2": 3.81, "asymmetry": 0.12, "isotope": "2H", "quadrupole_coupling_size_MHz": 0.263, "highest_NQR_line_MHz": 0.205}, "H14": {"Vzz_1e21_V_per_m2": 3.84, "asymmetry": 0.12, "isotope": "2H", "quadrupole_coupling_size_MHz": 0.265, "highest_NQR_line_MHz": 0.207}, "H15": {"Vzz_1e21_V_per_m2": 3.53, "asymmetry": 0.13, "isotope": "2H", "quadrupole_coupling_size_MHz": 0.244, "highest_NQR_line_MHz": 0.191}, "H16": {"Vzz_1e21_V_per_m2": 3.71, "asymmetry": 0.1, "isotope": "2H", "quadrupole_coupling_size_MHz": 0.256, "highest_NQR_line_MHz": 0.199}}}, "ground_state": {"method": "r²SCAN+rVV10", "program": "dft", "energy_above_hull_meV_per_atom": 6, "magnetic_order": "none"}, "notes_on_the_results": {"notes": ["By Löwdin's projections, Al1's p orbital along the axis of Vzz holds 0.40 electrons, and the two across it 0.43 each on average; Al2's p orbital along the axis of Vzz holds 0.38 electrons, and the two across it 0.44 each on average. These counts move charge from anions to cations, so they compare only between sites with like neighbours, and to about 0.03 electron. In our tests an imbalance of under 0.2 electron followed the gradient poorly.", "Where the asymmetry is near 1, Vzz's sign and axis say little."]}, "run_times": {"this_property": ["r²SCAN+rVV10 single point with electric field gradients (54 atoms, 90 k-points): 31 s on 16 vCPUs (Intel Xeon).", "r²SCAN+rVV10 single point (54 atoms, 90 k-points): 36 s on 16 vCPUs (Intel Xeon).", "Together these used 18 vCPU-minutes."]}}